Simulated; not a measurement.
{"material": "amorphous Ba₀.₆Ti₀.₄O₁.₄ on 4H-SiC", "family": "amorphous insulators on GaN and silicon carbide", "design": {"channel": "4H-SiC", "host": "Ba", "guest": "Ti", "share": 0.4, "nitrogen": 0}, "what": "one periodic stack of amorphous Ba₀.₆Ti₀.₄O₁.₄ and 4H-SiC(0001), with two interfaces", "formula": "Ba22Ti15C120H24O64Si120", "method": "Quenched from the melt with the learned potential PET-MAD, and partly relaxed in r²SCAN with the channel's inner planes held. The barriers use this stack's line-up, HSE06 edges for the channel, and dielectric-dependent PBE0 edges for the vibrating glass. The channel is two mirrored halves, whose backs are capped with hydrogen and face each other across a gap.", "check_against_measurements": {"summary": "Barriers for holes were compared with 18 photoemission values from three groups, mostly of simple oxides on GaN. A change of insulator within one group's values was 0.63 eV off, against 1.03 eV for predicting no change, but among the metal oxides alone it was hardly better than predicting no change. Barriers for electrons failed the same check (1.6 eV off, no better than no change), and oxynitrides, the interface's own dipole and the other properties are unchecked.", "properties": {"barrier for holes": {"bar": "missed, with an error in a change of 0.63 eV, where 0.5 was allowed and predicting no change gives 1.03", "least_change_taken_as_resolved": "0.65 eV"}}, "failed": {"barrier for electrons": "an error in a change of 1.63 eV, against a bar of 0.50 and 1.60 for predicting no change"}}, "known_limit": "Against 12 measured cases on GaN and SiC, ten of this method's conduction edges were within about 0.8 eV, as often high as low. MgO's was about 3 eV too low, and that of an oxide of Al and Ti 1.5 eV too high. So a change in the barrier for electrons between insulators was no better than predicting none.", "caveats": ["By our own rule, a cell is partly crystallised if its cations' strongest Bragg peak is over half a perfect crystal's. Glassy ones have 0.15 to 0.4 of it, and some lie between.", "The hybrid's gaps of these glasses can miss those of real films by about 2 eV either way. Silica's is 9.9 eV against a measured 8.9 (Afanas'ev and Stesmans, 2000), and MgO's barriers on GaN are 2.3 eV for holes and 0.1 for electrons, against a measured 1.2 and 2.8 (Supardan and colleagues, 2019)."], "quench_ps": 13.8, "partly_crystallised": false, "strongest_bragg_peak_of_the_cations": 0.328, "barriers_ev": {"electrons": 0.761, "holes": 1.727}, "r2scan_gap_at_one_k_point_ev": 1.895, "largest_force_left_ev_angstrom": 0.238, "structure_from_learned_potential": {"lattice_angstrom": [[9.228, 5.328, 0.0], [-9.228, 5.328, 0.0], [0.0, 0.0, 48.037]], "sites_fractional": [["Si", 0.002, 0.5016, 0.5725], ["Si", 0.171, 0.8382, 0.5713], ["Si", 0.9983, 0.0011, 0.5732], ["Si", 0.1632, 0.3302, 0.5698], ["Si", 0.3308, 0.6717, 0.5694], ["Si", 0.3359, 0.1711, 0.5722], ["Si", 0.5021, 0.5014, 0.5687], ["Si", 0.6696, 0.8336, 0.5711], ["Si", 0.5028, 0.0033, 0.5603], ["Si", 0.6676, 0.3355, 0.5728], ["Si", 0.8388, 0.6674, 0.5732], ["Si", 0.8356, 0.1636, 0.571], ["C", 0.1659, 0.6694, 0.5574], ["C", 0.3358, 0.0047, 0.5567], ["C", 0.1666, 0.1655, 0.5583], ["C", 0.3319, 0.5021, 0.5576], ["C", 0.502, 0.8338, 0.5573], ["C", 0.5017, 0.3343, 0.5577], ["C", 0.6702, 0.6685, 0.558], ["C", 0.8334, 0.9984, 0.5574], ["C", 0.6711, 0.1702, 0.5575], ["C", 0.8345, 0.4996, 0.5585], ["C", 0.0027, 0.8368, 0.559], ["C", 0.9989, 0.333, 0.5578], ["Si", 0.1652, 0.6664, 0.5182], ["Si", 0.3323, 0.0009, 0.5171], ["Si", 0.1662, 0.1661, 0.5187], ["Si", 0.3323, 0.4998, 0.518], ["Si", 0.5004, 0.8323, 0.5171], ["Si", 0.5005, 0.3337, 0.5184], ["Si", 0.6685, 0.6673, 0.5185], ["Si", 0.8341, 0.9995, 0.5183], ["Si", 0.6687, 0.1689, 0.5174], ["Si", 0.8335, 0.5004, 0.5191], ["Si", 0.9999, 0.8336, 0.5192], ["Si", 0.9998, 0.3333, 0.5184], ["C", 0.1667, 0.5, 0.5051], ["C", 0.3333, 0.8333, 0.5051], ["C", 0.1667, 1.0, 0.5051], ["C", 0.3333, 0.3333, 0.5051], ["C", 0.5, 0.6667, 0.5051], ["C", 0.5, 0.1667, 0.5051], ["C", 0.6667, 0.5, 0.5051], ["C", 0.8333, 0.8333, 0.5051], ["C", 0.6667, 1.0, 0.5051], ["C", 0.8333, 0.3333, 0.5051], ["C", 0.0, 0.6667, 0.5051], ["C", 0.0, 0.1667, 0.5051], ["Si", 0.1667, 0.5, 0.4657], ["Si", 0.3333, 0.8333, 0.4657], ["Si", 0.1667, 1.0, 0.4657], ["Si", 0.3333, 0.3333, 0.4657], ["Si", 0.5, 0.6667, 0.4657], ["Si", 0.5, 0.1667, 0.4657], ["Si", 0.6667, 0.5, 0.4657], ["Si", 0.8333, 0.8333, 0.4657], ["Si", 0.6667, 1.0, 0.4657], ["Si", 0.8333, 0.3333, 0.4657], ["Si", 0.0, 0.6667, 0.4657], ["Si", 0.0, 0.1667, 0.4657], ["C", 0.1667, 0.6667, 0.4525], ["C", 0.3333, 0.0, 0.4525], ["C", 0.1667, 0.1667, 0.4525], ["C", 0.3333, 0.5, 0.4525], ["C", 0.5, 0.8333, 0.4525], ["C", 0.5, 0.3333, 0.4525], ["C", 0.6667, 0.6667, 0.4525], ["C", 0.8333, 0.0, 0.4525], ["C", 0.6667, 0.1667, 0.4525], ["C", 0.8333, 0.5, 0.4525], ["C", 0.0, 0.8333, 0.4525], ["C", 0.0, 0.3333, 0.4525], ["Si", 0.1667, 0.6667, 0.4132], ["Si", 0.3333, 0.0, 0.4132], ["Si", 0.1667, 0.1667, 0.4132], ["Si", 0.3333, 0.5, 0.4132], ["Si", 0.5, 0.8333, 0.4132], ["Si", 0.5, 0.3333, 0.4132], ["Si", 0.6667, 0.6667, 0.4132], ["Si", 0.8333, 0.0, 0.4132], ["Si", 0.6667, 0.1667, 0.4132], ["Si", 0.8333, 0.5, 0.4132], ["Si", 0.0, 0.8333, 0.4132], ["Si", 0.0, 0.3333, 0.4132], ["C", 1.0, 0.5, 0.4002], ["C", 0.1667, 0.8333, 0.4002], ["C", 0.0, 0.0, 0.4002], ["C", 0.1667, 0.3333, 0.4002], ["C", 0.3333, 0.6667, 0.4002], ["C", 0.3333, 0.1667, 0.4002], ["C", 0.5, 0.5, 0.4002], ["C", 0.6667, 0.8333, 0.4002], ["C", 0.5, 1.0, 0.4002], ["C", 0.6667, 0.3333, 0.4002], ["C", 0.8333, 0.6667, 0.4002], ["C", 0.8333, 0.1667, 0.4002], ["Si", 1.0, 0.5, 0.3608], ["Si", 0.1667, 0.8333, 0.3608], ["Si", 0.0, 0.0, 0.3608], ["Si", 0.1667, 0.3333, 0.3608], ["Si", 0.3333, 0.6667, 0.3608], ["Si", 0.3333, 0.1667, 0.3608], ["Si", 0.5, 0.5, 0.3608], ["Si", 0.6667, 0.8333, 0.3608], ["Si", 0.5, 1.0, 0.3608], ["Si", 0.6667, 0.3333, 0.3608], ["Si", 0.8333, 0.6667, 0.3608], ["Si", 0.8333, 0.1667, 0.3608], ["C", 0.1667, 0.6667, 0.3477], ["C", 0.3333, 0.0, 0.3477], ["C", 0.1667, 0.1667, 0.3477], ["C", 0.3333, 0.5, 0.3477], ["C", 0.5, 0.8333, 0.3477], ["C", 0.5, 0.3333, 0.3477], ["C", 0.6667, 0.6667, 0.3477], ["C", 0.8333, 0.0, 0.3477], ["C", 0.6667, 0.1667, 0.3477], ["C", 0.8333, 0.5, 0.3477], ["C", 0.0, 0.8333, 0.3477], ["C", 0.0, 0.3333, 0.3477], ["H", 0.1667, 0.6667, 0.3254], ["H", 0.3333, 0.0, 0.3254], ["H", 0.1667, 0.1667, 0.3254], ["H", 0.3333, 0.5, 0.3254], ["H", 0.5, 0.8333, 0.3254], ["H", 0.5, 0.3333, 0.3254], ["H", 0.6667, 0.6667, 0.3254], ["H", 0.8333, 0.0, 0.3254], ["H", 0.6667, 0.1667, 0.3254], ["H", 0.8333, 0.5, 0.3254], ["H", 0.0, 0.8333, 0.3254], ["H", 0.0, 0.3333, 0.3254], ["Si", 0.0006, 0.5021, 0.9981], ["Si", 0.1673, 0.8356, 0.9994], ["Si", 0.9988, 0.9995, 0.9991], ["Si", 0.1685, 0.3321, 0.9979], ["Si", 0.3312, 0.6743, 0.9985], ["Si", 0.3332, 0.1688, 0.0009], ["Si", 0.4997, 0.5073, 0.9992], ["Si", 0.6653, 0.8434, 0.0004], ["Si", 0.4994, 0.0021, 0.9995], ["Si", 0.6644, 0.3397, 0.9988], ["Si", 0.837, 0.67, 0.0008], ["Si", 0.8361, 0.1727, 0.0079], ["C", 0.1647, 0.6681, 0.0129], ["C", 0.3352, 0.0022, 0.0133], ["C", 0.1652, 0.1667, 0.013], ["C", 0.332, 0.5044, 0.0116], ["C", 0.4991, 0.8376, 0.0132], ["C", 0.4998, 0.3396, 0.013], ["C", 0.6687, 0.6748, 0.0123], ["C", 0.8333, 0.0039, 0.0136], ["C", 0.6665, 0.1712, 0.0124], ["C", 0.833, 0.501, 0.0126], ["C", 0.0014, 0.8357, 0.0133], ["C", 0.0041, 0.3374, 0.0129], ["Si", 0.1662, 0.6669, 0.0519], ["Si", 0.3332, 0.9996, 0.0523], ["Si", 0.1667, 0.1667, 0.0521], ["Si", 0.333, 0.5006, 0.0515], ["Si", 0.4991, 0.8334, 0.0524], ["Si", 0.5001, 0.3352, 0.0522], ["Si", 0.6666, 0.6678, 0.0521], ["Si", 0.8334, 0.9998, 0.0533], ["Si", 0.6657, 0.1675, 0.0529], ["Si", 0.8334, 0.5005, 0.052], ["Si", 0.0009, 0.8337, 0.0523], ["Si", 0.002, 0.3351, 0.0528], ["C", 0.1667, 0.5, 0.0654], ["C", 0.3333, 0.8333, 0.0654], ["C", 0.1667, 1.0, 0.0654], ["C", 0.3333, 0.3333, 0.0654], ["C", 0.5, 0.6667, 0.0654], ["C", 0.5, 0.1667, 0.0654], ["C", 0.6667, 0.5, 0.0654], ["C", 0.8333, 0.8333, 0.0654], ["C", 0.6667, 1.0, 0.0654], ["C", 0.8333, 0.3333, 0.0654], ["C", 0.0, 0.6667, 0.0654], ["C", 0.0, 0.1667, 0.0654], ["Si", 0.1667, 0.5, 0.1048], ["Si", 0.3333, 0.8333, 0.1048], ["Si", 0.1667, 1.0, 0.1048], ["Si", 0.3333, 0.3333, 0.1048], ["Si", 0.5, 0.6667, 0.1048], ["Si", 0.5, 0.1667, 0.1048], ["Si", 0.6667, 0.5, 0.1048], ["Si", 0.8333, 0.8333, 0.1048], ["Si", 0.6667, 1.0, 0.1048], ["Si", 0.8333, 0.3333, 0.1048], ["Si", 0.0, 0.6667, 0.1048], ["Si", 0.0, 0.1667, 0.1048], ["C", 0.1667, 0.6667, 0.118], ["C", 0.3333, 0.0, 0.118], ["C", 0.1667, 0.1667, 0.118], ["C", 0.3333, 0.5, 0.118], ["C", 0.5, 0.8333, 0.118], ["C", 0.5, 0.3333, 0.118], ["C", 0.6667, 0.6667, 0.118], ["C", 0.8333, 0.0, 0.118], ["C", 0.6667, 0.1667, 0.118], ["C", 0.8333, 0.5, 0.118], ["C", 0.0, 0.8333, 0.118], ["C", 0.0, 0.3333, 0.118], ["Si", 0.1667, 0.6667, 0.1573], ["Si", 0.3333, 0.0, 0.1573], ["Si", 0.1667, 0.1667, 0.1573], ["Si", 0.3333, 0.5, 0.1573], ["Si", 0.5, 0.8333, 0.1573], ["Si", 0.5, 0.3333, 0.1573], ["Si", 0.6667, 0.6667, 0.1573], ["Si", 0.8333, 0.0, 0.1573], ["Si", 0.6667, 0.1667, 0.1573], ["Si", 0.8333, 0.5, 0.1573], ["Si", 0.0, 0.8333, 0.1573], ["Si", 0.0, 0.3333, 0.1573], ["C", 1.0, 0.5, 0.1702], ["C", 0.1667, 0.8333, 0.1702], ["C", 0.0, 0.0, 0.1702], ["C", 0.1667, 0.3333, 0.1702], ["C", 0.3333, 0.6667, 0.1702], ["C", 0.3333, 0.1667, 0.1702], ["C", 0.5, 0.5, 0.1702], ["C", 0.6667, 0.8333, 0.1702], ["C", 0.5, 1.0, 0.1702], ["C", 0.6667, 0.3333, 0.1702], ["C", 0.8333, 0.6667, 0.1702], ["C", 0.8333, 0.1667, 0.1702], ["Si", 1.0, 0.5, 0.2097], ["Si", 0.1667, 0.8333, 0.2097], ["Si", 0.0, 0.0, 0.2097], ["Si", 0.1667, 0.3333, 0.2097], ["Si", 0.3333, 0.6667, 0.2097], ["Si", 0.3333, 0.1667, 0.2097], ["Si", 0.5, 0.5, 0.2097], ["Si", 0.6667, 0.8333, 0.2097], ["Si", 0.5, 1.0, 0.2097], ["Si", 0.6667, 0.3333, 0.2097], ["Si", 0.8333, 0.6667, 0.2097], ["Si", 0.8333, 0.1667, 0.2097], ["C", 0.1667, 0.6667, 0.2228], ["C", 0.3333, 0.0, 0.2228], ["C", 0.1667, 0.1667, 0.2228], ["C", 0.3333, 0.5, 0.2228], ["C", 0.5, 0.8333, 0.2228], ["C", 0.5, 0.3333, 0.2228], ["C", 0.6667, 0.6667, 0.2228], ["C", 0.8333, 0.0, 0.2228], ["C", 0.6667, 0.1667, 0.2228], ["C", 0.8333, 0.5, 0.2228], ["C", 0.0, 0.8333, 0.2228], ["C", 0.0, 0.3333, 0.2228], ["H", 0.1667, 0.6667, 0.2451], ["H", 0.3333, 0.0, 0.2451], ["H", 0.1667, 0.1667, 0.2451], ["H", 0.3333, 0.5, 0.2451], ["H", 0.5, 0.8333, 0.2451], ["H", 0.5, 0.3333, 0.2451], ["H", 0.6667, 0.6667, 0.2451], ["H", 0.8333, 0.0, 0.2451], ["H", 0.6667, 0.1667, 0.2451], ["H", 0.8333, 0.5, 0.2451], ["H", 0.0, 0.8333, 0.2451], ["H", 0.0, 0.3333, 0.2451], ["O", 0.1034, 0.3016, 0.8927], ["O", 0.5903, 0.517, 0.8023], ["Ba", 0.9975, 0.2845, 0.7332], ["O", 0.4482, 0.2891, 0.9164], ["Ba", 0.86, 0.5007, 0.9261], ["O", 0.1882, 0.251, 0.7005], ["O", 0.8284, 0.6652, 0.9664], ["O", 0.84, 0.3333, 0.877], ["O", 0.8625, 0.6079, 0.6779], ["O", 0.4893, 0.5027, 0.6029], ["O", 0.6842, 0.3058, 0.8232], ["O", 0.5711, 0.5052, 0.7061], ["O", 0.6328, 0.4421, 0.869], ["O", 0.8115, 0.0608, 0.9111], ["Ba", 0.6614, 0.5866, 0.6444], ["O", 0.3475, 0.4904, 0.6509], ["O", 0.4847, 0.7052, 0.7829], ["O", 0.499, 0.2419, 0.6705], ["Ba", 0.1962, 0.1724, 0.6465], ["O", 0.732, 0.3337, 0.7103], ["Ba", 0.8404, 0.3275, 0.6408], ["O", 0.3382, 0.1649, 0.6055], ["O", 0.4995, 0.8643, 0.9159], ["Ti", 0.3295, 0.5085, 0.6159], ["O", 0.9823, 0.0105, 0.6071], ["Ti", 0.6217, 0.8722, 0.7584], ["Ba", 0.0876, 0.7111, 0.6441], ["O", 0.2189, 0.534, 0.7524], ["O", 0.2372, 0.6761, 0.81], ["O", 0.8174, 0.8103, 0.8219], ["Ti", 0.6854, 0.6961, 0.9519], ["Ba", 0.5717, 0.0279, 0.6963], ["O", 0.1822, 0.6978, 0.9148], ["O", 0.5092, 0.0079, 0.9654], ["Ti", 0.5543, 0.3309, 0.7032], ["Ti", 0.4831, 0.1924, 0.9408], ["Ba", 0.2852, 0.5134, 0.9279], ["O", 0.3396, 0.6777, 0.604], ["O", 0.9748, 0.9843, 0.9666], ["O", 0.0384, 0.4892, 0.6924], ["Ba", 0.4977, 0.1368, 0.8754], ["Ti", 0.7734, 0.4307, 0.8525], ["O", 0.1718, 0.3368, 0.6046], ["Ti", 0.4343, 0.8056, 0.8119], ["Ba", 0.8752, 0.5964, 0.7893], ["O", 0.6986, 0.6866, 0.917], ["Ba", 0.2148, 0.8126, 0.7476], ["O", 0.9742, 0.4016, 0.7863], ["O", 0.1681, 0.3239, 0.9647], ["O", 0.1512, 0.8888, 0.7914], ["O", 0.3352, 0.7003, 0.9651], ["Ba", 0.7879, 0.1583, 0.8075], ["O", 0.0149, 0.5045, 0.6059], ["Ba", 0.1625, 0.8265, 0.8457], ["O", 0.7297, 0.7749, 0.7666], ["Ti", 0.6407, 0.0066, 0.9335], ["O", 0.8293, 0.1495, 0.6045], ["Ti", 0.801, 0.9724, 0.6297], ["Ti", 0.8969, 0.5182, 0.7055], ["O", 0.5334, 0.7349, 0.8337], ["O", 0.1207, 0.9546, 0.7169], ["O", 0.9206, 0.6019, 0.8421], ["O", 0.9966, 0.4879, 0.9653], ["O", 0.6367, 0.1677, 0.9224], ["O", 0.3403, 0.1683, 0.9674], ["O", 0.7793, 0.0525, 0.7537], ["Ba", 0.4589, 0.0204, 0.6274], ["O", 0.2027, 0.8588, 0.604], ["O", 0.7146, 0.0507, 0.6523], ["O", 0.8864, 0.106, 0.8532], ["O", 0.4423, 0.9446, 0.835], ["O", 0.5387, 0.8113, 0.7251], ["Ti", 0.9157, 0.2106, 0.8841], ["O", 0.5142, 0.5346, 0.9649], ["Ba", 0.1383, 0.111, 0.9292], ["Ti", 0.1689, 0.5003, 0.7893], ["O", 0.1737, 0.8379, 0.9658], ["O", 0.3486, 0.8435, 0.6719], ["O", 0.8404, 0.8842, 0.6569], ["O", 0.9435, 0.6326, 0.7358], ["O", 0.2904, 0.1359, 0.8389], ["Ba", 0.8411, 0.8043, 0.7121], ["O", 0.6472, 0.3314, 0.9652], ["O", 0.1642, 0.1861, 0.7566], ["O", 0.6611, 0.3169, 0.606], ["O", 0.6695, 0.8578, 0.9655], ["Ba", 0.4301, 0.1379, 0.797], ["O", 0.3368, 0.0075, 0.9216], ["O", 0.4247, 0.2114, 0.7311], ["O", 0.6637, 0.8354, 0.6055], ["Ba", 0.428, 0.4709, 0.7565], ["Ti", 0.2217, 0.1435, 0.7247], ["Ba", 0.7203, 0.8345, 0.8728], ["O", 0.5221, 0.9517, 0.7821], ["Ba", 0.3755, 0.3969, 0.8488], ["O", 0.8429, 0.6656, 0.6065], ["Ti", 0.6463, 0.7045, 0.8043], ["Ba", 0.0572, 0.0535, 0.804], ["O", 0.2316, 0.3883, 0.8037], ["Ti", 0.2956, 0.8317, 0.9379], ["Ba", 0.3232, 0.6112, 0.6941]]}, "structure_after_r2scan": {"lattice_angstrom": [[9.228, 5.328, 0.0], [-9.228, 5.328, 0.0], [0.0, 0.0, 48.037]], "sites_fractional": [["Si", 0.0014, 0.5, 0.5723], ["Si", 0.1702, 0.8366, 0.5719], ["Si", 0.9969, 0.9992, 0.5729], ["Si", 0.1625, 0.3288, 0.5697], ["Si", 0.3296, 0.6696, 0.5697], ["Si", 0.3363, 0.1697, 0.5717], ["Si", 0.502, 0.5002, 0.5685], ["Si", 0.6685, 0.832, 0.5707], ["Si", 0.5017, 0.0017, 0.5607], ["Si", 0.6678, 0.3346, 0.5727], ["Si", 0.8381, 0.6658, 0.5729], ["Si", 0.8334, 0.1611, 0.5708], ["C", 0.1654, 0.6683, 0.5575], ["C", 0.3347, 0.0025, 0.5567], ["C", 0.166, 0.1642, 0.5583], ["C", 0.3316, 0.5008, 0.5574], ["C", 0.5007, 0.8325, 0.5573], ["C", 0.5019, 0.3337, 0.5575], ["C", 0.6694, 0.6672, 0.5578], ["C", 0.8326, 0.9968, 0.5571], ["C", 0.6695, 0.1686, 0.5573], ["C", 0.8345, 0.4987, 0.5584], ["C", 0.0025, 0.8357, 0.559], ["C", 0.9982, 0.3314, 0.5578], ["Si", 0.1651, 0.6662, 0.5185], ["Si", 0.3324, 0.0005, 0.5172], ["Si", 0.166, 0.1658, 0.5187], ["Si", 0.332, 0.4996, 0.518], ["Si", 0.5001, 0.8322, 0.517], ["Si", 0.5008, 0.3337, 0.5184], ["Si", 0.6686, 0.6671, 0.5185], ["Si", 0.8341, 0.999, 0.5183], ["Si", 0.6682, 0.1685, 0.5173], ["Si", 0.8334, 0.5001, 0.5191], ["Si", 0.0, 0.8334, 0.5193], ["Si", 0.9995, 0.3328, 0.5185], ["C", 0.1667, 0.5, 0.5051], ["C", 0.3333, 0.8333, 0.5051], ["C", 0.1667, 1.0, 0.5051], ["C", 0.3333, 0.3333, 0.5051], ["C", 0.5, 0.6667, 0.5051], ["C", 0.5, 0.1667, 0.5051], ["C", 0.6667, 0.5, 0.5051], ["C", 0.8333, 0.8333, 0.5051], ["C", 0.6667, 1.0, 0.5051], ["C", 0.8333, 0.3333, 0.5051], ["C", 0.0, 0.6667, 0.5051], ["C", 0.0, 0.1667, 0.5051], ["Si", 0.1667, 0.5, 0.4657], ["Si", 0.3333, 0.8333, 0.4657], ["Si", 0.1667, 1.0, 0.4657], ["Si", 0.3333, 0.3333, 0.4657], ["Si", 0.5, 0.6667, 0.4657], ["Si", 0.5, 0.1667, 0.4657], ["Si", 0.6667, 0.5, 0.4657], ["Si", 0.8333, 0.8333, 0.4657], ["Si", 0.6667, 1.0, 0.4657], ["Si", 0.8333, 0.3333, 0.4657], ["Si", 0.0, 0.6667, 0.4657], ["Si", 0.0, 0.1667, 0.4657], ["C", 0.1667, 0.6667, 0.4525], ["C", 0.3333, 0.0, 0.4525], ["C", 0.1667, 0.1667, 0.4525], ["C", 0.3333, 0.5, 0.4525], ["C", 0.5, 0.8333, 0.4525], ["C", 0.5, 0.3333, 0.4525], ["C", 0.6667, 0.6667, 0.4525], ["C", 0.8333, 0.0, 0.4525], ["C", 0.6667, 0.1667, 0.4525], ["C", 0.8333, 0.5, 0.4525], ["C", 0.0, 0.8333, 0.4525], ["C", 0.0, 0.3333, 0.4525], ["Si", 0.1667, 0.6667, 0.4132], ["Si", 0.3333, 0.0, 0.4132], ["Si", 0.1667, 0.1667, 0.4132], ["Si", 0.3333, 0.5, 0.4132], ["Si", 0.5, 0.8333, 0.4132], ["Si", 0.5, 0.3333, 0.4132], ["Si", 0.6667, 0.6667, 0.4132], ["Si", 0.8333, 0.0, 0.4132], ["Si", 0.6667, 0.1667, 0.4132], ["Si", 0.8333, 0.5, 0.4132], ["Si", 0.0, 0.8333, 0.4132], ["Si", 0.0, 0.3333, 0.4132], ["C", 1.0, 0.5, 0.4002], ["C", 0.1667, 0.8333, 0.4002], ["C", 0.0, 0.0, 0.4002], ["C", 0.1667, 0.3333, 0.4002], ["C", 0.3333, 0.6667, 0.4002], ["C", 0.3333, 0.1667, 0.4002], ["C", 0.5, 0.5, 0.4002], ["C", 0.6667, 0.8333, 0.4002], ["C", 0.5, 1.0, 0.4002], ["C", 0.6667, 0.3333, 0.4002], ["C", 0.8333, 0.6667, 0.4002], ["C", 0.8333, 0.1667, 0.4002], ["Si", 1.0, 0.5, 0.3608], ["Si", 0.1667, 0.8333, 0.3608], ["Si", 0.0, 0.0, 0.3608], ["Si", 0.1667, 0.3333, 0.3608], ["Si", 0.3333, 0.6667, 0.3608], ["Si", 0.3333, 0.1667, 0.3608], ["Si", 0.5, 0.5, 0.3608], ["Si", 0.6667, 0.8333, 0.3608], ["Si", 0.5, 1.0, 0.3608], ["Si", 0.6667, 0.3333, 0.3608], ["Si", 0.8333, 0.6667, 0.3608], ["Si", 0.8333, 0.1667, 0.3608], ["C", 0.1667, 0.6667, 0.3477], ["C", 0.3333, 0.0, 0.3477], ["C", 0.1667, 0.1667, 0.3477], ["C", 0.3333, 0.5, 0.3477], ["C", 0.5, 0.8333, 0.3477], ["C", 0.5, 0.3333, 0.3477], ["C", 0.6667, 0.6667, 0.3477], ["C", 0.8333, 0.0, 0.3477], ["C", 0.6667, 0.1667, 0.3477], ["C", 0.8333, 0.5, 0.3477], ["C", 0.0, 0.8333, 0.3477], ["C", 0.0, 0.3333, 0.3477], ["H", 0.1667, 0.6667, 0.3254], ["H", 0.3333, 0.0, 0.3254], ["H", 0.1667, 0.1667, 0.3254], ["H", 0.3333, 0.5, 0.3254], ["H", 0.5, 0.8333, 0.3254], ["H", 0.5, 0.3333, 0.3254], ["H", 0.6667, 0.6667, 0.3254], ["H", 0.8333, 0.0, 0.3254], ["H", 0.6667, 0.1667, 0.3254], ["H", 0.8333, 0.5, 0.3254], ["H", 0.0, 0.8333, 0.3254], ["H", 0.0, 0.3333, 0.3254], ["Si", 0.9988, 0.4978, 0.998], ["Si", 0.1653, 0.8319, 0.9997], ["Si", 0.9966, 0.9958, 0.9993], ["Si", 0.1657, 0.3267, 0.9981], ["Si", 0.329, 0.6689, 0.9988], ["Si", 0.3326, 0.1648, 0.0007], ["Si", 0.4968, 0.5013, 0.9995], ["Si", 0.6635, 0.8378, 0.0003], ["Si", 0.4978, 0.9968, 0.9998], ["Si", 0.6633, 0.3347, 0.999], ["Si", 0.8354, 0.6653, 0.0007], ["Si", 0.8343, 0.1688, 0.0074], ["C", 0.1633, 0.6647, 0.0129], ["C", 0.3336, 0.9986, 0.0133], ["C", 0.1645, 0.1627, 0.0129], ["C", 0.3299, 0.4999, 0.0117], ["C", 0.4977, 0.8324, 0.0133], ["C", 0.4986, 0.3355, 0.0129], ["C", 0.667, 0.6698, 0.0123], ["C", 0.8311, 0.0001, 0.0135], ["C", 0.6648, 0.1672, 0.0126], ["C", 0.8319, 0.4974, 0.0126], ["C", 0.9994, 0.8318, 0.0132], ["C", 0.0023, 0.3336, 0.0129], ["Si", 0.1657, 0.6662, 0.0519], ["Si", 0.3329, 0.9989, 0.0522], ["Si", 0.1666, 0.1658, 0.052], ["Si", 0.3326, 0.4997, 0.0515], ["Si", 0.4988, 0.8325, 0.0523], ["Si", 0.4998, 0.3344, 0.0521], ["Si", 0.6663, 0.6671, 0.052], ["Si", 0.833, 0.9995, 0.0532], ["Si", 0.6658, 0.1668, 0.0529], ["Si", 0.8333, 0.4998, 0.0519], ["Si", 0.0007, 0.833, 0.0522], ["Si", 0.0014, 0.3342, 0.0527], ["C", 0.1667, 0.5, 0.0654], ["C", 0.3333, 0.8333, 0.0654], ["C", 0.1667, 1.0, 0.0654], ["C", 0.3333, 0.3333, 0.0654], ["C", 0.5, 0.6667, 0.0654], ["C", 0.5, 0.1667, 0.0654], ["C", 0.6667, 0.5, 0.0654], ["C", 0.8333, 0.8333, 0.0654], ["C", 0.6667, 1.0, 0.0654], ["C", 0.8333, 0.3333, 0.0654], ["C", 0.0, 0.6667, 0.0654], ["C", 0.0, 0.1667, 0.0654], ["Si", 0.1667, 0.5, 0.1048], ["Si", 0.3333, 0.8333, 0.1048], ["Si", 0.1667, 1.0, 0.1048], ["Si", 0.3333, 0.3333, 0.1048], ["Si", 0.5, 0.6667, 0.1048], ["Si", 0.5, 0.1667, 0.1048], ["Si", 0.6667, 0.5, 0.1048], ["Si", 0.8333, 0.8333, 0.1048], ["Si", 0.6667, 1.0, 0.1048], ["Si", 0.8333, 0.3333, 0.1048], ["Si", 0.0, 0.6667, 0.1048], ["Si", 0.0, 0.1667, 0.1048], ["C", 0.1667, 0.6667, 0.118], ["C", 0.3333, 0.0, 0.118], ["C", 0.1667, 0.1667, 0.118], ["C", 0.3333, 0.5, 0.118], ["C", 0.5, 0.8333, 0.118], ["C", 0.5, 0.3333, 0.118], ["C", 0.6667, 0.6667, 0.118], ["C", 0.8333, 0.0, 0.118], ["C", 0.6667, 0.1667, 0.118], ["C", 0.8333, 0.5, 0.118], ["C", 0.0, 0.8333, 0.118], ["C", 0.0, 0.3333, 0.118], ["Si", 0.1667, 0.6667, 0.1573], ["Si", 0.3333, 0.0, 0.1573], ["Si", 0.1667, 0.1667, 0.1573], ["Si", 0.3333, 0.5, 0.1573], ["Si", 0.5, 0.8333, 0.1573], ["Si", 0.5, 0.3333, 0.1573], ["Si", 0.6667, 0.6667, 0.1573], ["Si", 0.8333, 0.0, 0.1573], ["Si", 0.6667, 0.1667, 0.1573], ["Si", 0.8333, 0.5, 0.1573], ["Si", 0.0, 0.8333, 0.1573], ["Si", 0.0, 0.3333, 0.1573], ["C", 1.0, 0.5, 0.1702], ["C", 0.1667, 0.8333, 0.1702], ["C", 0.0, 0.0, 0.1702], ["C", 0.1667, 0.3333, 0.1702], ["C", 0.3333, 0.6667, 0.1702], ["C", 0.3333, 0.1667, 0.1702], ["C", 0.5, 0.5, 0.1702], ["C", 0.6667, 0.8333, 0.1702], ["C", 0.5, 1.0, 0.1702], ["C", 0.6667, 0.3333, 0.1702], ["C", 0.8333, 0.6667, 0.1702], ["C", 0.8333, 0.1667, 0.1702], ["Si", 1.0, 0.5, 0.2097], ["Si", 0.1667, 0.8333, 0.2097], ["Si", 0.0, 0.0, 0.2097], ["Si", 0.1667, 0.3333, 0.2097], ["Si", 0.3333, 0.6667, 0.2097], ["Si", 0.3333, 0.1667, 0.2097], ["Si", 0.5, 0.5, 0.2097], ["Si", 0.6667, 0.8333, 0.2097], ["Si", 0.5, 1.0, 0.2097], ["Si", 0.6667, 0.3333, 0.2097], ["Si", 0.8333, 0.6667, 0.2097], ["Si", 0.8333, 0.1667, 0.2097], ["C", 0.1667, 0.6667, 0.2228], ["C", 0.3333, 0.0, 0.2228], ["C", 0.1667, 0.1667, 0.2228], ["C", 0.3333, 0.5, 0.2228], ["C", 0.5, 0.8333, 0.2228], ["C", 0.5, 0.3333, 0.2228], ["C", 0.6667, 0.6667, 0.2228], ["C", 0.8333, 0.0, 0.2228], ["C", 0.6667, 0.1667, 0.2228], ["C", 0.8333, 0.5, 0.2228], ["C", 0.0, 0.8333, 0.2228], ["C", 0.0, 0.3333, 0.2228], ["H", 0.1667, 0.6667, 0.2451], ["H", 0.3333, 0.0, 0.2451], ["H", 0.1667, 0.1667, 0.2451], ["H", 0.3333, 0.5, 0.2451], ["H", 0.5, 0.8333, 0.2451], ["H", 0.5, 0.3333, 0.2451], ["H", 0.6667, 0.6667, 0.2451], ["H", 0.8333, 0.0, 0.2451], ["H", 0.6667, 0.1667, 0.2451], ["H", 0.8333, 0.5, 0.2451], ["H", 0.0, 0.8333, 0.2451], ["H", 0.0, 0.3333, 0.2451], ["O", 0.0969, 0.2682, 0.8931], ["O", 0.6449, 0.5213, 0.7903], ["Ba", 0.9964, 0.255, 0.7338], ["O", 0.4556, 0.272, 0.9156], ["Ba", 0.8461, 0.4775, 0.9265], ["O", 0.161, 0.1979, 0.6987], ["O", 0.8242, 0.6556, 0.9662], ["O", 0.8138, 0.2649, 0.874], ["O", 0.8715, 0.5893, 0.6771], ["O", 0.4889, 0.5001, 0.6026], ["O", 0.6996, 0.2827, 0.8181], ["O", 0.5641, 0.4752, 0.7032], ["O", 0.6083, 0.3798, 0.8652], ["O", 0.7986, 0.0191, 0.9098], ["Ba", 0.6627, 0.5619, 0.6432], ["O", 0.3447, 0.4746, 0.651], ["O", 0.5072, 0.6788, 0.7801], ["O", 0.4778, 0.2169, 0.6661], ["Ba", 0.1971, 0.1643, 0.6449], ["O", 0.7207, 0.303, 0.7039], ["Ba", 0.8465, 0.3194, 0.6403], ["O", 0.3427, 0.163, 0.6048], ["O", 0.4866, 0.8486, 0.9169], ["Ti", 0.3302, 0.5046, 0.6161], ["O", 0.9797, 0.0067, 0.607], ["Ti", 0.624, 0.859, 0.7565], ["Ba", 0.1049, 0.7018, 0.6449], ["O", 0.2238, 0.4914, 0.7546], ["O", 0.2459, 0.6259, 0.8114], ["O", 0.8453, 0.7648, 0.8221], ["Ti", 0.6781, 0.6802, 0.9518], ["Ba", 0.5848, 0.0014, 0.6971], ["O", 0.1748, 0.6867, 0.915], ["O", 0.5064, 0.9973, 0.9658], ["Ti", 0.5426, 0.2994, 0.6992], ["Ti", 0.4863, 0.1782, 0.9413], ["Ba", 0.2648, 0.4962, 0.9286], ["O", 0.3373, 0.673, 0.6043], ["O", 0.9694, 0.9782, 0.9668], ["O", 0.0381, 0.4599, 0.6931], ["Ba", 0.4916, 0.0797, 0.8773], ["Ti", 0.7611, 0.3792, 0.8514], ["O", 0.1716, 0.3348, 0.6044], ["Ti", 0.4413, 0.7664, 0.8095], ["Ba", 0.8926, 0.5433, 0.7915], ["O", 0.6906, 0.6568, 0.917], ["Ba", 0.209, 0.7722, 0.7472], ["O", 0.9877, 0.3364, 0.7896], ["O", 0.1624, 0.3132, 0.9649], ["O", 0.1602, 0.8515, 0.7916], ["O", 0.3299, 0.6897, 0.9652], ["Ba", 0.777, 0.1068, 0.8091], ["O", 0.0153, 0.5015, 0.6057], ["Ba", 0.1622, 0.7827, 0.8451], ["O", 0.78, 0.8413, 0.772], ["Ti", 0.6372, 0.9822, 0.9342], ["O", 0.8211, 0.1416, 0.604], ["Ti", 0.7999, 0.9577, 0.6297], ["Ti", 0.892, 0.486, 0.7042], ["O", 0.5713, 0.7282, 0.8302], ["O", 0.1123, 0.9114, 0.7175], ["O", 0.9163, 0.5535, 0.8471], ["O", 0.9944, 0.4811, 0.9651], ["O", 0.6429, 0.1496, 0.9239], ["O", 0.3425, 0.1634, 0.9671], ["O", 0.7378, 0.0483, 0.7466], ["Ba", 0.4668, 0.0259, 0.6277], ["O", 0.2033, 0.8584, 0.6047], ["O", 0.7266, 0.0458, 0.6526], ["O", 0.8984, 0.0615, 0.8528], ["O", 0.4525, 0.9086, 0.8325], ["O", 0.5668, 0.774, 0.723], ["Ti", 0.9086, 0.1637, 0.8832], ["O", 0.5075, 0.5234, 0.9651], ["Ba", 0.1392, 0.0907, 0.9306], ["Ti", 0.1824, 0.449, 0.7915], ["O", 0.169, 0.8326, 0.9659], ["O", 0.3519, 0.8133, 0.674], ["O", 0.8222, 0.854, 0.6563], ["O", 0.9308, 0.5849, 0.7363], ["O", 0.2824, 0.0769, 0.8425], ["Ba", 0.8329, 0.7716, 0.7105], ["O", 0.6481, 0.3232, 0.9653], ["O", 0.1601, 0.1499, 0.7553], ["O", 0.6633, 0.3167, 0.606], ["O", 0.6651, 0.8463, 0.9651], ["Ba", 0.4247, 0.0963, 0.7986], ["O", 0.3366, 0.9948, 0.9225], ["O", 0.4166, 0.1807, 0.7271], ["O", 0.659, 0.83, 0.605], ["Ba", 0.4363, 0.431, 0.7564], ["Ti", 0.2105, 0.1031, 0.7231], ["Ba", 0.7456, 0.7887, 0.8701], ["O", 0.4956, 0.9048, 0.7786], ["Ba", 0.3401, 0.3218, 0.8567], ["O", 0.8421, 0.6637, 0.606], ["Ti", 0.6821, 0.697, 0.8008], ["Ba", 0.0532, 0.0085, 0.8021], ["O", 0.2653, 0.3515, 0.8049], ["Ti", 0.2896, 0.8176, 0.9389], ["Ba", 0.3294, 0.5846, 0.6959]]}, "definitions": "The barrier for holes is the channel's valence edge less the insulator's, and that for electrons is the insulator's conduction edge less the channel's. By our own rule, the glass's valence edge passes over one filled level for every 20 anions, which in oxides usually puts it 0.2 to 0.7 eV under the highest, and with nitrogen can put it further. Its conduction edge passes over up to as many empty levels that are spread over fewer than ten atoms.", "run_times": ["r²SCAN and HSE06 on the channel's crystal (8 atoms): 8 s on 16 vCPUs (Intel Xeon).", "melt, quench and vibrations of the glass with PET-MAD, 6 runs (96 atoms): 1,860 to 1,978 s each on 4 vCPUs (AMD EPYC).", "r²SCAN relaxation of the glass in the DFT code, 6 runs (96 atoms): 281 to 970 s each on 16 vCPUs (AMD EPYC, Intel Xeon).", "levels of the glass in the DFT code, once with HSE06 and twice with dielectric-dependent PBE0, 6 runs (96 atoms): 340 to 769 s each on 16 vCPUs (AMD EPYC, Intel Xeon).", "melt and quench of the insulator on the channel with PET-MAD, 10 runs (269 atoms): 822 to 2,001 s each on 16 vCPUs (AMD EPYC, Intel Xeon).", "r²SCAN relaxation of the stack in the DFT code, 10 runs (365 atoms): 262 to 728 s each on 16 vCPUs (AMD EPYC, Intel Xeon)."]}